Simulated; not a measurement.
{"formula": "PrCo2Ga8", "space_group": "Pbam", "property": "Bader charges", "method": {"name": "r²SCAN, with Bader's analysis of the density", "program": "our DFT code", "known_error": "In our tests on ten compounds of lanthanides with 4f in the core, our DFT code's charge on the lanthanide was 0.03 to 0.08 e higher than VASP's, and no other element's differed by more."}, "notes": ["Sites are numbered by element in the order of the structure's list, and are given only where an element's atoms differ by 0.05 e or more.", "A Bader charge is not an oxidation state: in a salt it's usually smaller, and in an alloy it also counts how the atoms share the space.", "Our own script averages the atoms' charges, and gives any maximum of the density on a bond between two like atoms of a non-metal or metalloid to those atoms.", "Electrons between the atoms, as in an electride, count as an atom's unless the density has a maximum there.", "The remaining notes are on the crystal's structure and ground state.", "Pr is calculated as trivalent, with its 4f electrons held in the core, so their moment and levels are left out. Its PAW file is pslibrary's, regenerated with an added f projector that was set by agreement with VASP.", "r²SCAN puts the magnetic metals Cr, Fe and Co too low in energy beside many of their compounds, so one that has been made can seem unstable, most of all where that element is among its competing phases."], "structure": {"cell": {"a": 12.307, "b": 14.273, "c": 4.02}, "sites": [["Pr", "4g", 0.157, 0.1801, 0], ["Co", "4g", 0.035, 0.5953, 0], ["Co", "4g", 0.1541, 0.9039, 0], ["Ga", "2a", 0, 0, 0], ["Ga", "2d", 0, 0.5, 0.5], ["Ga", "4g", 0.099, 0.7468, 0], ["Ga", "4g", 0.1587, 0.4558, 0], ["Ga", "4h", 0.0252, 0.8679, 0.5], ["Ga", "4h", 0.0481, 0.3201, 0.5], ["Ga", "4h", 0.1621, 0.6204, 0.5], ["Ga", "4h", 0.1716, 0.0084, 0.5], ["Ga", "4h", 0.239, 0.8258, 0.5]], "relaxed_in": "r²SCAN", "starting_structure": "a calculated one from the Materials Project"}, "values": {"mean_charges_e": {"Pr": 1.42, "Co": -0.54, "Ga": -0.04}, "charges_of_unlike_sites_e": {"Co1": -0.51, "Co2": -0.57, "Ga1": -0.02, "Ga2": 0.15, "Ga3": -0.01, "Ga4": 0.24, "Ga5": -0.19, "Ga6": -0.12, "Ga7": -0.17, "Ga8": -0.06, "Ga9": -0.09}, "mean_basin_volumes_Å3": {"Pr": 20.2, "Co": 13.4, "Ga": 16.2}}, "ground_state": {"method": "r²SCAN", "program": "our DFT code", "energy_above_hull_meV_per_atom": 25, "magnetic_order_without_4f_moments": "none"}, "run_times": {"this_property": ["Our DFT code, r²SCAN single point with Bader charges (44 atoms, 132 k-points): 2.3 min on 16 vCPUs (AMD EPYC)."]}}